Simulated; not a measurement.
{"formula": "NaCaOF", "space_group": "P4/mmm", "property": "spin–orbit splittings at the band edges", "method": {"name": "r²SCAN with spin–orbit coupling", "program": "dft", "known_error": "In our tests on 11 semiconductors with no atom heavier than tellurium, r²SCAN's split-off energies were typically 5% under the measured ones (in Carrier and Wei, arXiv:cond-mat/0403409), while its gaps are usually too narrow, and its spin splittings have had only one test against measurement (Sakano et al., arXiv:1205.3005)."}, "notes": ["The bands, and so the gap, were made self-consistent with spin–orbit coupling, with no atom moved.", "The crystal has an inversion, which with time reversal keeps every level twofold, so no band's spins are split.", "The remaining notes are on the crystal's structure and ground state.", "The gap in r²SCAN is typically 20 to 30% too narrow, by our tests."], "values": {"r²SCAN_gap_without_the_coupling_eV": 4.19, "r²SCAN_gap_with_the_coupling_eV": 4.18, "valence_top_at": "Γ", "conduction_bottom_at": "Γ", "valence_spin_splitting_meV": 0, "valence_spin_splitting_coefficient_α_eV_Å": 0, "conduction_spin_splitting_meV": 0, "conduction_spin_splitting_coefficient_α_eV_Å": 0}, "structure": {"cell": {"a": 3.321, "c": 4.766}, "sites": [["Na", "1a", 0, 0, 0], ["Ca", "1d", 0.5, 0.5, 0.5], ["O", "1b", 0, 0, 0.5], ["F", "1c", 0.5, 0.5, 0]], "relaxed_in": "r²SCAN", "starting_structure": "a calculated one from the Alexandria database"}, "ground_state": {"method": "r²SCAN", "program": "dft", "energy_above_hull_meV_per_atom": 57, "magnetic_order": "none"}, "notes_on_the_results": {"notes": ["Without the coupling, neither edge is a threefold level that lies clear of the other bands, so no split-off energy is given."]}, "run_times": {"this_property": ["r²SCAN+SOC single point with band energies (4 atoms, 245 k-points, with a search for the band edges over many further k-points): 9 s on 4 vCPUs (Intel Xeon)."]}}